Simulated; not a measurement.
{"material": "β-Al₀.₅Ga₁.₅O₃/β-Al₁.₅In₀.₂₅Ga₀.₂₅O₃ on β-Al₁.₅In₀.₂₅Ga₀.₂₅O₃(001)", "family": "junctions of β-Ga₂O₃'s alloys", "design": {"substrate": "beta-Al1.5In0.25Ga0.25O3", "face": "001", "first": "beta-Al0.5Ga1.5O3", "second": "beta-Al1.5In0.25Ga0.25O3"}, "junction": "β-Al₀.₅Ga₁.₅O₃/β-Al₁.₅In₀.₂₅Ga₀.₂₅O₃ on β-Al₁.₅In₀.₂₅Ga₀.₂₅O₃(001)", "structure": "β-gallia", "substrate": "β-Al₁.₅In₀.₂₅Ga₀.₂₅O₃", "face": "(001)", "method": {"program": "dft", "version": "0.2.0 for most permittivities and relaxations of superlattices", "settings": "PAW at 520 eV. Each layer is relaxed in r²SCAN as a strained bulk crystal. Its band edges are those of a dielectric-dependent hybrid, which is PBE0 with its share of exact exchange set once to the inverse of the layer's electronic permittivity in r²SCAN. r²SCAN adds the shifts from a finer k-mesh and from spin–orbit coupling. The potentials at the atoms of an r²SCAN superlattice line up the two layers, whose middles are held while the interfaces relax, and the barriers are the mean of its two interfaces'."}, "check_against_measurements": {"summary": "The barrier for electrons was compared with 10 measured junctions of β-(Al,Ga)₂O₃ on β-Ga₂O₃ (Bhuiyan et al., 2020, 2021 and 2023; Wakabayashi et al., 2018), each a valence offset from photoemission plus measured gaps, with up to 52% Al, which was rounded to eighths. Its mean error was 0.07 eV in a value and 0.12 eV in a change between two junctions, but nine of the ten come from one laboratory and are uncertain by 0.15 to 0.2 eV, and four are on (100), which isn't offered here since its calculated value depends by up to 0.2 eV on where the alloy's cell is cut. The barrier for holes, on which the type of alignment rests, failed its check, and the face's effect, alloys with In or more Al, other substrates and the gaps are unchecked.", "properties": {"barrier for electrons": {"bar": "met", "least_change_taken_as_resolved": "0.2 eV"}}, "failed": {"barrier for holes": "an error in a change of 0.133 eV, against a bar of 0.06 and 0.125 for predicting no change"}}, "warnings": "An alloy is one small ordered cell, the interfaces are undoped, and the atoms don't vibrate. Whether a layer could be grown, or would relax its strain, separate or take another structure, is untested.", "definitions": "The barrier for electrons is the second layer's conduction edge less the first's, and that for holes is the first's valence edge less the second's. Of the four methods, the last is the result, and the only one that the check against measurements speaks of. The substrate only sets the lattice in the plane. Strain is positive under tension, against a lattice that in an alloy is interpolated linearly between calculated ones.", "barriers_from_the_first_layer_into_the_second_eV": {"r²SCAN": {"electrons": 0.43, "holes": 0.025}, "HSE06": {"electrons": 0.357, "holes": 0.055}, "dielectric-dependent hybrid": {"electrons": 0.464, "holes": 0.269}, "that hybrid with spin–orbit coupling": {"electrons": 0.464, "holes": 0.269}}, "calculated_alignment": "straddling (type I)", "layers": [{"material": "β-Al₀.₅Ga₁.₅O₃", "is_an_ordered_model_of_an_alloy": true, "strains_along_the_cell_vectors_in_the_plane_percent": [-0.34, -0.6], "principal_strains_in_the_plane_percent": [-0.6, -0.34], "strain_along_the_growth_percent": 0.22, "mean_bonds_A": {"Al–O": 1.936, "Ga–O": 1.985, "Ga–O in tetrahedra": 1.841}, "electronic_permittivity_r2scan": 3.55, "share_of_exact_exchange": 0.282, "orbitals_of_the_edges_r2scan": {"valence": {"O 2p": 0.984, "Ga 4p": 0.006, "Ga 3d": 0.006}, "conduction": {"O 2s": 0.308, "O 2p": 0.046, "Al 3s": 0.074, "Ga 4s": 0.558, "Ga 4p": 0.014}}, "gap_eV": {"r²SCAN": 3.418, "HSE06": 4.55, "dielectric-dependent hybrid": 5.608, "that hybrid with spin–orbit coupling": 5.608}, "structure_before_relaxing_A": {"symbols": ["O", "O", "O", "O", "O", "O", "O", "O", "O", "O", "O", "O", "Al", "Ga", "Al", "Ga", "Ga", "Ga", "Ga", "Ga"], "cell": [[12.101, 0.0, 0.0], [0.0, 2.989, 0.0], [-1.38492, 0.0, 5.608793]], "positions": [[1.844324, 0.0, 0.616967], [7.894824, 1.4945, 0.616967], [5.646172, 0.0, 1.44146], [11.696672, 1.4945, 1.44146], [9.402317, 0.0, 2.451043], [3.351817, 1.4945, 2.451043], [1.313763, 0.0, 3.157751], [7.364263, 1.4945, 3.157751], [5.069909, 0.0, 4.167333], [-0.980591, 1.4945, 4.167333], [8.871756, 0.0, 4.991826], [2.821256, 1.4945, 4.991826], [7.551795, 0.0, 1.761161], [1.501295, 1.4945, 1.761161], [3.164285, 0.0, 3.847632], [9.214785, 1.4945, 3.847632], [10.728001, 0.0, 1.149803], [4.677501, 1.4945, 1.149803], [-0.011921, 0.0, 4.458991], [6.038579, 1.4945, 4.458991]]}, "structure_after_relaxing_A": {"symbols": ["O", "O", "O", "O", "O", "O", "O", "O", "O", "O", "O", "O", "Al", "Ga", "Al", "Ga", "Ga", "Ga", "Ga", "Ga"], "cell": [[12.101, 0.0, 0.0], [0.0, 2.989, 0.0], [-1.394196, 0.0, 5.605155]], "positions": [[1.883945, 0.0, 0.621674], [7.848375, 1.4945, 0.649502], [5.690608, -0.0, 1.438473], [11.707416, 1.4945, 1.443942], [9.334885, -0.0, 2.413363], [3.381414, 1.4945, 2.494245], [1.371919, 0.0, 3.191792], [7.325391, 1.4945, 3.110909], [5.016196, 0.0, 4.166681], [-1.000612, 1.4945, 4.161213], [8.822859, -0.0, 4.983481], [2.858429, 1.4945, 4.955652], [7.510161, 0.0, 1.761284], [1.511885, 1.4945, 1.787414], [3.196643, -0.0, 3.843871], [9.194919, 1.4945, 3.817741], [10.692308, -0.0, 1.142766], [4.674074, 1.4945, 1.137131], [0.014496, -0.0, 4.462388], [6.032731, 1.4945, 4.468024]]}}, {"material": "β-Al₁.₅In₀.₂₅Ga₀.₂₅O₃", "is_an_ordered_model_of_an_alloy": true, "strains_along_the_cell_vectors_in_the_plane_percent": [0.0, 0.0], "principal_strains_in_the_plane_percent": [0.0, 0.0], "strain_along_the_growth_percent": 0.29, "mean_bonds_A": {"In–O": 2.129, "Al–O": 1.949, "Al–O in tetrahedra": 1.779, "Ga–O in tetrahedra": 1.825}, "electronic_permittivity_r2scan": 3.21, "share_of_exact_exchange": 0.312, "orbitals_of_the_edges_r2scan": {"valence": {"O 2p": 0.978, "Al 3p": 0.013}, "conduction": {"O 2s": 0.276, "O 2p": 0.119, "In 5s": 0.22, "Al 3s": 0.196, "Al 3p": 0.02, "Ga 4s": 0.158, "Ga 4p": 0.006}}, "gap_eV": {"r²SCAN": 3.873, "HSE06": 4.961, "dielectric-dependent hybrid": 6.34, "that hybrid with spin–orbit coupling": 6.341}, "structure_before_relaxing_A": {"symbols": ["O", "O", "O", "O", "O", "O", "O", "O", "O", "O", "O", "O", "In", "Al", "Al", "Al", "Al", "Al", "Al", "Ga"], "cell": [[12.101, 0.0, 0.0], [0.0, 2.989, 0.0], [-1.335365, 0.0, 5.560914]], "positions": [[1.849775, 0.0, 0.611701], [7.900275, 1.4945, 0.611701], [5.658907, 0.0, 1.429155], [11.709407, 1.4945, 1.429155], [9.423972, 0.0, 2.430119], [3.373472, 1.4945, 2.430119], [1.341662, 0.0, 3.130794], [7.392162, 1.4945, 3.130794], [5.106728, 0.0, 4.131759], [-0.943772, 1.4945, 4.131759], [8.91586, 0.0, 4.949213], [2.86536, 1.4945, 4.949213], [7.567355, 0.0, 1.746127], [1.516855, 1.4945, 1.746127], [3.198279, 0.0, 3.814787], [9.248779, 1.4945, 3.814787], [10.73816, 0.0, 1.139987], [4.68766, 1.4945, 1.139987], [0.027475, 0.0, 4.420926], [6.077975, 1.4945, 4.420926]]}, "structure_after_relaxing_A": {"symbols": ["O", "O", "O", "O", "O", "O", "O", "O", "O", "O", "O", "O", "In", "Al", "Al", "Al", "Al", "Al", "Al", "Ga"], "cell": [[12.101, 0.0, 0.0], [0.0, 2.989, 0.0], [-1.314261, 0.0, 5.577168]], "positions": [[1.792854, -0.0, 0.624003], [7.976914, 1.4945, 0.45663], [5.424506, -0.0, 1.309339], [11.752637, 1.4945, 1.470615], [9.622158, -0.0, 2.54175], [3.289901, 1.4945, 2.373172], [1.326053, 0.0, 3.155406], [7.511254, 1.4945, 3.326139], [4.991334, 0.0, 4.024933], [-0.821922, 1.4945, 4.210424], [9.1577, 0.0, 5.055268], [2.860533, 1.4945, 4.886291], [7.533451, -0.0, 1.794691], [1.474768, 1.4945, 1.765177], [3.13531, 0.0, 3.745907], [9.426381, 1.4945, 3.930746], [10.841709, -0.0, 1.210328], [4.51138, 1.4945, 1.043922], [0.07608, -0.0, 4.471648], [5.984391, 1.4945, 4.375289]]}}], "superlattice": {"thicknesses_A": {"β-Al₀.₅Ga₁.₅O₃": 14.0, "β-Al₁.₅In₀.₂₅Ga₀.₂₅O₃": 13.9}, "atoms_held": [1, 4, 7, 10, 13, 16, 19, 21, 23, 25, 26, 28, 31, 34, 37, 39, 41, 44, 46, 48, 51, 53, 54, 56, 58, 60, 63, 66, 69, 72, 75, 78, 80, 82, 85, 88, 91, 93, 95, 98], "structure_before_relaxing_A": {"symbols": ["O", "O", "O", "O", "O", "O", "O", "O", "O", "O", "O", "O", "O", "O", "O", "O", "O", "O", "O", "O", "O", "O", "O", "O", "O", "O", "O", "O", "O", "O", "Al", "Al", "Al", "Ga", "Ga", "Ga", "Al", "Al", "Ga", "Ga", "Ga", "Ga", "Ga", "Ga", "Ga", "Ga", "Ga", "Ga", "Ga", "Ga", "O", "O", "O", "O", "O", "O", "O", "O", "O", "O", "O", "O", "O", "O", "O", "O", "O", "O", "O", "O", "O", "O", "O", "O", "O", "O", "O", "O", "O", "O", "In", "In", "Al", "Al", "Al", "Al", "Al", "Al", "Al", "Al", "Al", "Al", "Al", "Al", "Al", "Al", "Al", "Ga", "Ga", "Ga"], "cell": [[12.101, 0.0, 0.0], [0.0, 2.989, 0.0], [5.329858, 0.0, 27.955808]], "positions": [[1.883945, 0.0, 0.621674], [12.590749, 0.0, 6.226829], [11.196553, 0.0, 11.831984], [7.848375, 1.4945, 0.649502], [6.454179, 1.4945, 6.254657], [5.059983, 1.4945, 11.859812], [5.690608, 0.0, 1.438473], [4.296412, 0.0, 7.043628], [2.902216, 0.0, 12.648783], [11.707416, 1.4945, 1.443942], [10.31322, 1.4945, 7.049097], [8.919024, 1.4945, 12.654252], [9.334885, 0.0, 2.413363], [7.940689, 0.0, 8.018518], [6.546493, 0.0, 13.623673], [3.381414, 1.4945, 2.494245], [1.987218, 1.4945, 8.0994], [12.694022, 1.4945, 13.704555], [1.371919, 0.0, 3.191792], [12.078723, 0.0, 8.796947], [7.325391, 1.4945, 3.110909], [5.931195, 1.4945, 8.716064], [5.016196, 0.0, 4.166681], [3.622, 0.0, 9.771836], [11.100388, 1.4945, 4.161213], [9.706192, 1.4945, 9.766368], [8.822859, 0.0, 4.983481], [7.428663, 0.0, 10.588636], [2.858429, 1.4945, 4.955652], [13.565233, 1.4945, 10.560807], [7.510161, 0.0, 1.761284], [6.115965, 0.0, 7.366439], [4.721769, 0.0, 12.971594], [1.511885, 1.4945, 1.787414], [12.218689, 1.4945, 7.392569], [10.824493, 1.4945, 12.997724], [3.196643, 0.0, 3.843871], [1.802447, 0.0, 9.449026], [9.194919, 1.4945, 3.817741], [7.800723, 1.4945, 9.422896], [10.692308, 0.0, 1.142766], [9.298112, 0.0, 6.747921], [7.903916, 0.0, 12.353076], [4.674074, 1.4945, 1.137131], [3.279878, 1.4945, 6.742286], [13.986682, 1.4945, 12.347441], [12.115496, 0.0, 4.462388], [10.7213, 0.0, 10.067543], [6.032731, 1.4945, 4.468024], [4.638535, 1.4945, 10.073179], [9.751233, 0.0, 17.425475], [8.436972, 0.0, 23.002643], [3.834293, 1.4945, 17.258102], [14.621032, 1.4945, 22.83527], [13.382885, 0.0, 18.110811], [12.068624, 0.0, 23.687979], [7.610016, 1.4945, 18.272087], [6.295755, 1.4945, 23.849255], [5.479537, 0.0, 19.343222], [16.266276, 0.0, 24.92039], [11.24828, 1.4945, 19.174644], [9.934019, 1.4945, 24.751812], [10.598693, 0.0, 14.37971], [9.284432, 0.0, 19.956878], [7.970171, 0.0, 25.534046], [4.682894, 1.4945, 14.550443], [15.469633, 1.4945, 20.127611], [14.155372, 1.4945, 25.704779], [14.263974, 0.0, 15.249237], [12.949713, 0.0, 20.826405], [11.635452, 0.0, 26.403573], [8.450718, 1.4945, 15.434728], [7.136457, 1.4945, 21.011896], [5.822196, 1.4945, 26.589064], [6.32934, 0.0, 16.279572], [5.015079, 0.0, 21.85674], [15.801818, 0.0, 27.433908], [12.133173, 1.4945, 16.110595], [10.818912, 1.4945, 21.687763], [9.504651, 1.4945, 27.264931], [15.49183, 0.0, 18.596163], [14.177569, 0.0, 24.173331], [9.433147, 1.4945, 18.566649], [8.118886, 1.4945, 24.143817], [12.40795, 0.0, 14.970211], [11.093689, 0.0, 20.547379], [9.779428, 0.0, 26.124547], [6.598021, 1.4945, 15.15505], [5.28376, 1.4945, 20.732218], [16.070499, 1.4945, 26.309386], [6.699088, 0.0, 18.0118], [5.384827, 0.0, 23.588968], [12.469759, 1.4945, 17.845394], [11.155498, 1.4945, 23.422562], [9.34872, 0.0, 15.695952], [8.034459, 0.0, 21.27312], [6.720198, 0.0, 26.850288], [3.156031, 1.4945, 15.599593], [13.94277, 1.4945, 21.176761], [12.628509, 1.4945, 26.753929]]}, "structure_after_relaxing_A": {"symbols": ["O", "O", "O", "O", "O", "O", "O", "O", "O", "O", "O", "O", "O", "O", "O", "O", "O", "O", "O", "O", "O", "O", "O", "O", "O", "O", "O", "O", "O", "O", "Al", "Al", "Al", "Ga", "Ga", "Ga", "Al", "Al", "Ga", "Ga", "Ga", "Ga", "Ga", "Ga", "Ga", "Ga", "Ga", "Ga", "Ga", "Ga", "O", "O", "O", "O", "O", "O", "O", "O", "O", "O", "O", "O", "O", "O", "O", "O", "O", "O", "O", "O", "O", "O", "O", "O", "O", "O", "O", "O", "O", "O", "In", "In", "Al", "Al", "Al", "Al", "Al", "Al", "Al", "Al", "Al", "Al", "Al", "Al", "Al", "Al", "Al", "Ga", "Ga", "Ga"], "cell": [[12.101, 0.0, 0.0], [0.0, 2.989, 0.0], [5.329858, 0.0, 27.955808]], "positions": [[1.853946, 0.0, 0.567917], [12.590749, 0.0, 6.226829], [11.17979, 0.0, 11.845399], [7.828868, 1.4945, 0.676638], [6.454179, 1.4945, 6.254657], [5.114112, 1.4945, 11.878759], [5.683822, 0.0, 1.403492], [4.296412, 0.0, 7.043628], [2.954839, 0.0, 12.681873], [11.711451, 1.4945, 1.51027], [10.31322, 1.4945, 7.049097], [8.911168, 1.4945, 12.630399], [9.330289, 0.0, 2.414151], [7.940689, 0.0, 8.018518], [6.610803, 0.0, 13.720607], [3.377184, 1.4945, 2.473087], [1.987218, 1.4945, 8.0994], [12.676969, 1.4945, 13.686149], [1.377156, 0.0, 3.188178], [12.078723, 0.0, 8.796947], [7.320446, 1.4945, 3.115873], [5.931195, 1.4945, 8.716064], [5.016157, 0.0, 4.150533], [3.622, 0.0, 9.771836], [11.095762, 1.4945, 4.180325], [9.706192, 1.4945, 9.766368], [8.822859, 0.0, 4.983481], [7.422781, 0.0, 10.592288], [2.858429, 1.4945, 4.955652], [13.582527, 1.4945, 10.574342], [7.499722, 0.0, 1.792258], [6.115965, 0.0, 7.366439], [4.806065, 0.0, 13.013288], [1.516879, 1.4945, 1.758851], [12.218689, 1.4945, 7.392569], [10.796176, 1.4945, 13.012905], [3.187641, 0.0, 3.841171], [1.802447, 0.0, 9.449026], [9.202932, 1.4945, 3.824163], [7.800723, 1.4945, 9.422896], [10.715808, 0.0, 1.165687], [9.298112, 0.0, 6.747921], [7.893524, 0.0, 12.366289], [4.657368, 1.4945, 1.11178], [3.279878, 1.4945, 6.742286], [14.014376, 1.4945, 12.361889], [12.115496, 0.0, 4.462388], [10.718322, 0.0, 10.079494], [6.032731, 1.4945, 4.468024], [4.646621, 1.4945, 10.090808], [9.714482, 0.0, 17.410476], [8.436972, 0.0, 23.002643], [3.868219, 1.4945, 17.246758], [14.621032, 1.4945, 22.83527], [13.382885, 0.0, 18.110811], [12.057287, 0.0, 23.683856], [7.610016, 1.4945, 18.272087], [6.298067, 1.4945, 23.865471], [5.479537, 0.0, 19.343222], [16.252059, 0.0, 24.893801], [11.24828, 1.4945, 19.174644], [9.950178, 1.4945, 24.764689], [10.625889, 0.0, 14.440501], [9.284432, 0.0, 19.956878], [7.991761, 0.0, 25.540454], [4.664299, 1.4945, 14.366219], [15.469633, 1.4945, 20.127611], [14.134422, 1.4945, 25.720053], [14.301765, 0.0, 15.323173], [12.949713, 0.0, 20.826405], [11.696547, 0.0, 26.444835], [8.390678, 1.4945, 15.368504], [7.136457, 1.4945, 21.011896], [5.798986, 1.4945, 26.588057], [6.284045, 0.0, 16.254399], [5.015079, 0.0, 21.85674], [15.723485, 0.0, 27.33402], [12.137197, 1.4945, 16.144224], [10.818912, 1.4945, 21.687763], [9.569553, 1.4945, 27.271285], [15.49183, 0.0, 18.596163], [14.13861, 0.0, 24.177907], [9.433147, 1.4945, 18.566649], [8.130958, 1.4945, 24.149434], [12.461563, 0.0, 15.036975], [11.093689, 0.0, 20.547379], [9.83226, 0.0, 26.138565], [6.506717, 1.4945, 15.110941], [5.28376, 1.4945, 20.732218], [16.0512, 1.4945, 26.241368], [6.687915, 0.0, 17.995657], [5.384827, 0.0, 23.588968], [12.482702, 1.4945, 17.860183], [11.155498, 1.4945, 23.422562], [9.300368, 0.0, 15.680823], [8.034459, 0.0, 21.27312], [6.716702, 0.0, 26.819069], [3.232112, 1.4945, 15.549873], [13.94277, 1.4945, 21.176761], [12.672989, 1.4945, 26.885152]]}}, "run_times": ["r²SCAN relaxation of a strained layer in the DFT code, 2 runs (20 atoms): 25 to 30 s each on 16 vCPUs (AMD EPYC).", "r²SCAN bands and permittivity of a strained layer in the DFT code, 2 runs (20 atoms): 59 to 146 s each on 16 vCPUs (AMD EPYC, Intel Xeon).", "r²SCAN, HSE06, dielectric-dependent hybrid and spin–orbit levels of a strained layer in the DFT code, 2 runs (20 atoms): 78 to 88 s each on 16 vCPUs (AMD EPYC).", "r²SCAN relaxation of the superlattice (100 atoms): 103 s on 16 vCPUs (AMD EPYC)."]}